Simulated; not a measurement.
{"formula": "Ca2PbO4", "space_group": "Pbam", "property": "Bader charges", "method": {"name": "r²SCAN, with Bader's analysis of the density", "program": "our DFT code", "known_error": "In our tests on over 100 crystals, our DFT code's and VASP's mean charges of an element differed by 0.01 e in the median, and by about 0.3 e at most, in perchlorates, where our DFT code's match a calculation with all the electrons."}, "notes": ["A Bader charge is not an oxidation state: in a salt it's usually smaller, and in an alloy it also counts how the atoms share the space.", "Our own script averages the atoms' charges, and gives any maximum of the density on a bond between two like atoms of a non-metal or metalloid to those atoms.", "The values leave out spin–orbit coupling.", "The remaining notes are on the crystal's structure and ground state.", "The gap in r²SCAN is typically 20 to 30% too narrow, by our tests."], "values": {"mean_charges_e": {"Ca": 1.58, "Pb": 2.05, "O": -1.3}, "mean_basin_volumes_Å3": {"Ca": 11.9, "Pb": 14.1, "O": 14.7}}, "structure": {"cell": {"a": 5.833, "b": 9.781, "c": 3.387}, "sites": [["Ca", "4g", 0.0723, 0.3184, 0], ["Pb", "2b", 0, 0, 0.5], ["O", "4g", 0.2397, 0.0479, 0], ["O", "4h", 0.1399, 0.7995, 0.5]], "relaxed_in": "r²SCAN", "starting_structure": "a measured one from the Crystallography Open Database"}, "ground_state": {"method": "r²SCAN", "program": "our DFT code", "energy_above_hull_meV_per_atom": 0, "magnetic_order": "none"}, "run_times": {"this_property": ["Our DFT code, r²SCAN single point with Bader charges (14 atoms, 210 k-points): 16 s on 4 vCPUs (AMD EPYC)."]}}